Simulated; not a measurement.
{"formula": "ZnSnAs2", "space_group": "I-42d", "property": "second-order optical susceptibility", "method": {"name": "r²SCAN perturbation theory to third order, for the electrons at low frequency with the ions held, on the structure from r²SCAN+rVV10", "program": "The DFT code, with our own scripts for the figures over directions", "known_error": "The error of these figures isn't known, since our tests against measurement counted no such run."}, "notes": ["The response has local fields but no excitons, and keeps r²SCAN's own gap, which is about 0.4 eV on its k-mesh, though a mesh can miss the band edges.", "A direction in square brackets is a lattice vector's.", "The values leave out spin–orbit coupling.", "The remaining notes are on the crystal's structure and ground state.", "The ground state's two gaps alone don't show whether spin–orbit coupling has inverted the bands."], "caution": "Some of these results are doubtful; see the notes after them.", "values": {"powder_d_pm_per_V": null, "largest_d_with_pump_and_harmonic_polarised_alike_pm_per_V": null}, "structure": {"cell": {"a": 5.84, "c": 11.715}, "sites": [["Zn", "4a", 0, 0, 0], ["Sn", "4b", 0, 0, 0.5], ["As", "8d", 0.2262, 0.25, 0.125]], "relaxed_in": "r²SCAN+rVV10", "starting_structure": "a measured one from the Crystallography Open Database"}, "ground_state": {"method": "r²SCAN+rVV10", "program": "dft", "energy_above_hull_meV_per_atom": 0, "magnetic_order": "none"}, "notes_on_the_results": {"notes": ["This run failed a check, so its figures are only in these notes, as calculated, and aren't given as values. In r²SCAN+rVV10 the least direct gap is only 0.37 eV, which is too small for us to rely on a response of third order.", "d = χ⁽²⁾/2 in pm/V, with x, y and z along a, b and c: d₁₄ = +260, and symmetry gives the rest.", "Kurtz and Perry's root mean square over orientations, as for a powder, is 219 pm/V. With the pump and its harmonic polarised alike, d reaches 300 pm/V, along [221].", "The electrons' refractive index at low frequency is 3.704 for light polarised across c and 3.704 along it. Miller's ratio, the powder's d over the cube of the mean susceptibility of 12.7, is 0.107 pm/V.", "The k-points, the basis and the real-space grids leave an error of up to about 16% of the largest entry of χ⁽²⁾. That is the program's own bound, whose part from the k-points was 2 to 25 times the true error in our tests.", "The remaining notes are on the crystal's structure and ground state.", "In r²SCAN+rVV10, a gap as narrow as this crystal's is often half the real one, or less."]}, "run_times": {"this_property": ["r²SCAN DFPT Raman tensors and χ⁽²⁾ with their ground state (8 atoms, 4×4×4 k-mesh, 2,016-point k-mesh for the field's response in a reduced basis): 40 min on 32 vCPUs (AMD EPYC)."]}}